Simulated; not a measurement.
{"formula": "V3Mo", "space_group": "Fm-3m", "property": "magnetic moments under pressure", "method": {"name": "r²SCAN, from cells of slightly less and more volume with the shape and atoms relaxed, at 0 K", "program": "dft", "known_error": "In our tests of r²SCAN on three strongly magnetic metals, the net moment's fall with pressure was within 12% of the measured one in two of them, but three times too small in YFe₂, and in 29 crystals whose d ln m/d ln V was 1 or more, another meta-GGA found no magnetic order in half, and typically differed by a factor of two in the rest."}, "caution": "The crystal's structure or ground state is in some doubt; see the notes after the results.", "structure": {"cell": {"a": 6.06}, "sites": [["V", "4a", 0, 0, 0], ["V", "8c", 0.25, 0.25, 0.25], ["Mo", "4b", 0.5, 0.5, 0.5]], "relaxed_in": "r²SCAN", "starting_structure": "a calculated one from the Open Quantum Materials Database"}, "values": {"log_moment_slope_with_log_volume": 7.42, "hydrostatic_bulk_modulus_GPa": 183}, "ground_state": {"method": "r²SCAN", "program": "dft", "energy_above_hull_meV_per_atom": 14, "magnetic_order": "antiferromagnetic"}, "notes_on_the_results": {"notes": ["With 2% less and more volume (steps of 0.02 in ln V), and the shape and atoms relaxed, in the same magnetic order, the pressure changes by +3.79 and −3.53 GPa, which is a bulk modulus of 183 GPa.", "The integral of the spin density's size, which is 0.50 μB per atom, changes by −16.32% when squeezed and by +13.35% when stretched, so d ln m/d ln V is 7.42.", "The remaining notes are on the crystal's structure and ground state.", "Another structure of this formula, one from OQMD in space group Cmcm, lies 6 meV per atom below the crystal.", "DFT often gives a metal weak moments that the real one lacks, so this one's may not be real.", "In its magnetic order, a distortion strains the crystal by up to 1.2%, which is averaged out in the structure that is given."]}, "run_times": {"this_property": ["r²SCAN relaxation in a fixed cell, 7 runs (8 atoms, 864 k-points, spin-polarised): from 14 s (1 step) to 22 s (3 steps) on 16 vCPUs (AMD EPYC), summing to 2.0 min."]}}